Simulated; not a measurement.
{"formula": "C6H16Cl4N4Pt", "space_group": "P2_1/c", "property": "relaxed structure and formation energy", "method": {"name": "r²SCAN+rVV10", "program": "dft", "known_error": "On molecular and organic crystals with hydrogen in our tests, none with a Hubbard U, it put 14 formation energies 0.1 eV per atom below their measured enthalpies, and made volumes 5% too small, on average. Its competing phases and elements may have used any of our builds. Put on one zero, their energies agreed within 0.13 meV per atom in nine of ten, but about one magnetic run in fifty ended in another state."}, "notes": ["The values with spin–orbit coupling rest on a further run, with no atom moved. All the others leave it out.", "The hull is built from a list of measured and predicted phases of these elements, in the same method. Most of those were relaxed by a learned potential and then loosely by DFT, which in a few left the potential's cell as it was.", "In our tests the cohesive energies of 22 transition metals missed by 0.4 eV per atom on average, and a compound carries its elements' errors in proportion.", "The formation energy leaves out zero-point energy, which matters with so much hydrogen, and in our tests those of compounds rich in N–H bonds lay 0.06 to 0.19 eV per atom below their measured enthalpies.", "The cohesive energy is relative to free atoms, and not to free molecules.", "An organic compound can lie far above the hull and still keep, since its bonds change only over high barriers.", "The groups are judged by their atoms' distances, and leave out bonds to metals.", "A label such as N1 counts that element's sites, in the structure's order.", "The formation energy is relative to N₂ molecules, H₂ molecules, fcc Pt, graphite and Cl₂ molecules.", "Our list of phases has no other structure of this formula, so none was compared.", "In a crystal of molecules, the gap in r²SCAN+rVV10 was typically 35 to 45% narrower than by G₀W₀ in our tests."], "structure": {"cell": {"a": 6.275, "b": 11.597, "c": 9.162, "beta": 95.68}, "sites": [["N", "4e", 0.0368, 0.2157, 0.6127], ["N", "4e", 0.217, 0.1307, 0.0189], ["H", "4e", 0.047, 0.1371, 0.6606], ["H", "4e", 0.0935, 0.7357, 0.3745], ["H", "4e", 0.2787, 0.0776, 0.3825], ["H", "4e", 0.3615, 0.1076, 0.987], ["H", "4e", 0.4016, 0.1228, 0.6488], ["H", "4e", 0.4275, 0.1974, 0.3294], ["H", "4e", 0.4384, 0.5795, 0.0831], ["H", "4e", 0.4547, 0.7424, 0.9089], ["Pt", "2a", 0, 0, 0], ["C", "4e", 0.2094, 0.2369, 0.0657], ["C", "4e", 0.4045, 0.1884, 0.5635], ["C", "4e", 0.4174, 0.1321, 0.414], ["Cl", "4e", 0.1402, 0.5435, 0.2798], ["Cl", "4e", 0.2615, 0.6154, 0.6254]], "relaxed_in": "r²SCAN+rVV10", "before_relaxation": {"source": "a measured one from the Crystallography Open Database", "space_group": "P2_1/c", "cell": {"a": 6.259, "b": 11.861, "c": 9.291, "beta": 94.66}, "sites": [["N", "4e", 0.031, 0.223, 0.6169], ["N", "4e", 0.2136, 0.1294, 0.0195], ["H", "4e", 0.0428, 0.1592, 0.6698], ["H", "4e", 0.0976, 0.737, 0.398], ["H", "4e", 0.278, 0.0865, 0.3991], ["H", "4e", 0.3392, 0.1123, 0.9893], ["H", "4e", 0.3907, 0.1324, 0.6386], ["H", "4e", 0.405, 0.1927, 0.3426], ["H", "4e", 0.4656, 0.5892, 0.0821], ["H", "4e", 0.4718, 0.7357, 0.9152], ["Pt", "2a", 0, 0, 0], ["C", "4e", 0.2029, 0.2324, 0.0675], ["C", "4e", 0.396, 0.191, 0.5631], ["C", "4e", 0.404, 0.1349, 0.418], ["Cl", "4e", 0.145, 0.5378, 0.2827], ["Cl", "4e", 0.2607, 0.6116, 0.6209]]}}, "values": {"formation_energy_eV_per_atom": -0.358, "energy_above_hull_meV_per_atom": 189, "cohesive_energy_eV_per_atom": 4.04, "band_gap_eV": 2.05, "gap_is_direct": true, "least_direct_gap_eV": 2.05, "density_g_per_cm3": 2.41, "volume_Å3_per_atom": 10.7, "magnetic_order": "none", "formation_energy_with_spin_orbit_eV_per_atom": -0.36, "band_gap_with_spin_orbit_eV": 2.07, "least_direct_gap_with_spin_orbit_eV": 2.07, "covalent_groups_of_non_metals_per_formula_unit": {"C3H8N2": 2}, "dimensions_of_bonding": 0, "is_polar": false, "nearest_neighbours_Å": {"N–H": 1.01, "H–C": 1.09, "N–C": 1.31, "N–Pt": 2.03, "Pt–Cl": 2.33}, "neighbours": {"N1": "2 H at 1.01 Å (118° apart) and 1 C at 1.32 Å", "N2": "1 H at 1.02 Å, 1 C at 1.31 Å and 1 Pt at 2.03 Å (C–N–Pt 133°)", "H1 and H2": "1 N at 1.01 Å, facing 1 Cl at 2.41 to 2.42 Å (N–H···Cl 133 to 170°)", "H3, H5, H6, H7 and H8": "1 C at 1.09 Å", "H4": "1 N at 1.02 Å, facing 1 Cl at 2.67 Å (N–H···Cl 162°)", "Pt": "2 N at 2.03 Å (180° apart) and 4 Cl at 2.33 Å [PtN₂Cl₄ octahedron, angles 86 to 94°]", "C1": "2 N at 1.31 and 1.32 Å (124° apart) and 1 C at 1.50 Å", "C2": "2 H at 1.09 Å (108° apart) and 2 C at 1.50 and 1.53 Å (C–C–C 112°)", "C3": "3 H at 1.09 Å and 1 C at 1.53 Å", "Cl1 and Cl2": "1 Pt at 2.33 Å"}, "lowest_mixture_of_other_formulas": [{"formula": "NH4Cl", "space_group": "P-43m", "share_of_atoms": 0.774, "formation_energy_eV_per_atom": -0.706, "structure_is_from": "the Materials Project"}, {"formula": "C", "share_of_atoms": 0.194}, {"formula": "Pt", "share_of_atoms": 0.032}], "energy_above_that_mixture_meV_per_atom": 189}, "measured": ["Measured at 150 K: a = 6.259 Å, b = 11.861 Å, c = 9.291 Å and β = 94.66° (Makarycheva-Mikhailova et al., Inorganic Chemistry, 2002; COD 4312982). The relaxed volume is 3.5% smaller. In the measured cell, the relaxed fractional coordinates put every atom but H within 0.11 Å of its measured place, and every H within 0.28 Å. A measured place of H is often rough, above all where it was found with X-rays, which hardly see H and put it too near the atom that it is bonded to.", "Measured: volume 11.09 Å³/atom (150 K, diffraction)."], "notes_on_the_results": {"notes": ["DFT reaches this structure both by itself and after a learned potential has taken the relaxation's first steps. No distortion of lower symmetry was looked for, except any that an order of spins or orbitals brings, so the crystal may be unstable against one.", "The strongest bonds, judged by their lengths, form separate PtC₆N₄H₁₆Cl₄ groups, and the shortest contact between those is H–H at 2.27 Å. Between atoms other than H it is N–Cl at 3.39 Å.", "The relaxed crystal is itself among the listed phases, and the Materials Project or the COD lists a sample in its space group.", "No moments survive from a start with parallel spins.", "The band gap is direct, at Γ."]}, "run_times": {"relaxation_and_ground_state": ["The learned potential PET-MAD, first guess at the structure, which DFT may not use (62 atoms): 22 s on 4 vCPUs (Intel Xeon).", "r²SCAN+rVV10 single point, 3 runs (62 atoms, 12 k-points): from 12 s to 32 s (spin-polarised) on 16 vCPUs (Intel Xeon), summing to 63 s.", "r²SCAN+rVV10 relaxation, 3 runs (62 atoms): from 15 s (60 k-points, 2 steps) to 34 s (12 k-points, 13 steps) on 16 vCPUs (AMD EPYC), summing to 70 s.", "r²SCAN+rVV10 single point with band energies, 2 runs (62 atoms, 12 k-points): 18 s (bands at 5 k-points) and 29 s (bands at 63 k-points) on 16 vCPUs (Intel Xeon).", "r²SCAN+rVV10+SOC single point with band energies (62 atoms, 12 k-points, bands at 11 k-points): 25 s on 16 vCPUs (AMD EPYC).", "Together these used 56 vCPU-minutes."]}}